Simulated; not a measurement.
{"formula": "Ca3Mg5Si8O24", "space_group": "P1", "property": "refractive index and optical absorption", "method": {"name": "r²SCAN by independent particles, moved to HSE06's gap, without excitons, local fields, phonons or spin–orbit coupling", "program": "dft", "known_error": "In our tests on 54 crystals with direct gaps over 1.2 eV, it missed the refractive index measured below the gap by 3% on average, while Abbe numbers were about a quarter too high, and absorption near the edge was often only half the measured."}, "notes": ["The onsets share the error of HSE06's gap. In our tests on 19 crystals other than halides to which it gave over 6 eV, HSE06 missed the measured gap, mostly an edge of absorption, by 0.65 eV on average, and was usually too narrow.", "The remaining notes are on the crystal's structure and ground state.", "The gap in r²SCAN is typically 20 to 30% too narrow, by our tests."], "structure": {"cell": {"a": 5.255, "b": 6.596, "c": 13.125, "alpha": 90.36, "beta": 100.84, "gamma": 102.18}, "sites": [["Ca", "1a", 0, 0, 0], ["Ca", "1a", 0.2029, 0.396, 0.7029], ["Ca", "1a", 0.5051, 0.9951, 0.5027], ["Mg", "1a", 0.3101, 0.6069, 0.3027], ["Mg", "1a", 0.3942, 0.7872, 0.8988], ["Mg", "1a", 0.7275, 0.4433, 0.2218], ["Mg", "1a", 0.8037, 0.6051, 0.8077], ["Mg", "1a", 0.9042, 0.795, 0.3968], ["Si", "1a", 0.0453, 0.4956, 0.0437], ["Si", "1a", 0.14, 0.8887, 0.6613], ["Si", "1a", 0.2507, 0.0821, 0.2498], ["Si", "1a", 0.4592, 0.3154, 0.9495], ["Si", "1a", 0.5623, 0.5049, 0.5402], ["Si", "1a", 0.6521, 0.8941, 0.1589], ["Si", "1a", 0.7329, 0.0763, 0.7542], ["Si", "1a", 0.968, 0.3162, 0.4473], ["O", "1a", 0.0549, 0.5661, 0.1619], ["O", "1a", 0.0579, 0.6678, 0.9576], ["O", "1a", 0.1139, 0.8055, 0.5447], ["O", "1a", 0.1394, 0.724, 0.7503], ["O", "1a", 0.2394, 0.91, 0.3367], ["O", "1a", 0.2721, 0.3289, 0.5154], ["O", "1a", 0.2771, 0.3613, 0.0363], ["O", "1a", 0.3285, 0.0842, 0.9046], ["O", "1a", 0.4014, 0.3174, 0.2841], ["O", "1a", 0.4103, 0.0166, 0.1612], ["O", "1a", 0.4307, 0.0643, 0.683], ["O", "1a", 0.4685, 0.4935, 0.8664], ["O", "1a", 0.5625, 0.6681, 0.4502], ["O", "1a", 0.5871, 0.5876, 0.6562], ["O", "1a", 0.6243, 0.8076, 0.0436], ["O", "1a", 0.6482, 0.7238, 0.2472], ["O", "1a", 0.7256, 0.8983, 0.8363], ["O", "1a", 0.7607, 0.3194, 0.0158], ["O", "1a", 0.789, 0.3646, 0.5343], ["O", "1a", 0.8382, 0.0837, 0.4072], ["O", "1a", 0.8616, 0.3096, 0.7944], ["O", "1a", 0.914, 0.0304, 0.6663], ["O", "1a", 0.9418, 0.0685, 0.1851], ["O", "1a", 0.976, 0.4917, 0.3625]], "relaxed_in": "r²SCAN", "starting_structure": "a calculated one from the Materials Project"}, "values": {"refractive_index_at_long_wavelengths": 1.65, "electronic_permittivity": 2.72, "refractive_index_at_589_nm": 1.66, "refractive_index_at_589_nm_by_polarisation": {"at 39° from a": 1.65, "at 47° from c": 1.66, "at 48° from c": 1.68}, "birefringence_at_long_wavelengths": 0.026, "birefringence_at_589_nm": 0.027, "abbe_number": 76, "onset_of_direct_absorption_at_1_per_μm_eV": 6.98, "onset_above_band_gap_eV": 0.22, "onset_of_direct_absorption_at_10_per_μm_eV": 8.28, "direct_absorption_at_589_nm_per_μm": 0, "efficiency_of_an_ideal_solar_cell_0.5_μm_thick_by_direct_absorption_percent": 0.0}, "ground_state": {"method": "r²SCAN", "program": "dft", "energy_above_hull_meV_per_atom": 9, "magnetic_order": "none"}, "notes_on_the_results": {"notes": ["Every transition is moved up by 1.05 eV, which makes the least direct gap 6.77 eV, as in HSE06. That is also its band gap. The calculated cell is nearly 2 copies of a smaller one, whose bands it folds together, so the least direct gap here may be an indirect gap of that smaller cell.", "The transition across r²SCAN's least direct gap, at Γ in this cell's folded zone, is weak: its Kane energy 2|p|²/m is 0.94 eV, as a mean over polarisations. The first transition at that point whose mean Kane energy is 1 eV or more lies 0.66 eV higher.", "Some polarisation reaches 1 per μm at 6.80 eV, and at 7.43 eV all of them do, a spread of 0.63 eV. The first polarisation lies at 24° from a and the last at 45° from c, 89° apart.", "Up to 14 eV, the mean ε₂, smoothed by 0.1 eV, has a peak of 3.4 at 10.8 eV."]}, "run_times": {"this_property": ["HSE06 single point with band energies (40 atoms, 16 k-points, bands at 4 k-points): 46 s on 16 vCPUs (AMD EPYC).", "r²SCAN single point with independent-particle optics (40 atoms, 48 k-points, 24-point k-mesh for the optics, 252 bands, k·p interpolation between the k-points): 61 s on 16 vCPUs (AMD EPYC).", "r²SCAN single point with independent-particle optics (40 atoms, 48 k-points, 1 k-point for the optics, 88 empty bands): 42 s on 16 vCPUs (AMD EPYC).", "Together these used 40 vCPU-minutes."]}}